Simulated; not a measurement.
{"formula": "LiURuO6", "space_group": "P-31c", "property": "Mössbauer parameters", "of": {"nucleus": "99Ru"}, "method": {"name": "r²SCAN", "program": "dft", "known_error": "In our tests its isomer shifts missed 11 measured ones by 0.06 mm/s on average, of a range of 1.9."}, "notes": ["The parameters are for atoms at rest. Velocities are for the γ ray of 89.4 keV. The coupling is eQVzz, for the excited level's tabulated quadrupole moment Q of +231 mb (Stone, IAEA, INDC(NDS)-0833, 2021).", "The hyperfine field rests on the calculated magnetic order, leaves out its orbital and dipolar parts, which can be as large, and isn't given as a value. In our tests on two oxides, with parallel spins, it was 0.9 and 2.9 times the measured one.", "The isomer shift is against Ru metal, from the density at the nucleus by a straight line that is fitted to the measured shifts of 11 sites. Four of those are complex ions, which we calculated in salts of our own choice. We haven't compared this nucleus's calculated couplings with measured ones.", "Spin–orbit coupling is left out, which can move the gradients at and beside U. In our tests it moved some heavy elements' by next to nothing, and Bi's in Bi₂Se₃ by over half.", "The gradients are those of the magnetic state, whose order, uneven filling of the orbitals or slight distortion can give a site a gradient or an asymmetry that the structure's symmetry forbids.", "The gradient at Ru depends on how its open d shell is filled, which spin–orbit coupling, left out here, can change. In our tests on four salts of Fe with nearly degenerate d orbitals, the splittings were mostly 1.6 to 3 times too large.", "The remaining notes are on the crystal's structure and ground state.", "The magnetic orders were compared without spin–orbit coupling, which is strong on Ru, and can change which is lowest.", "r²SCAN can choose the wrong magnetic order, or give one to a crystal that really has none."], "caution": "The crystal's structure or ground state is in some doubt; see the notes after the results.", "values": {"sites": {"Ru": {"isomer_shift_mm_per_s": 0.06, "quadrupole_coupling_mm_per_s": -0.07, "Vzz_1e21_V_per_m2": -0.87, "asymmetry": 0, "Vzz_axis": "along c", "contact_hyperfine_field_T": null}}}, "structure": {"cell": {"a": 5.038, "c": 9.309}, "sites": [["Li", "2c", "1/3", "2/3", 0.25], ["U", "2b", 0, 0, 0], ["Ru", "2d", "2/3", "1/3", 0.25], ["O", "12i", 0.0228, 0.3477, 0.6307]], "relaxed_in": "r²SCAN", "starting_structure": "a calculated one from the Alexandria database"}, "ground_state": {"method": "r²SCAN", "program": "dft", "energy_above_hull_meV_per_atom": 29, "magnetic_order": "antiferromagnetic"}, "notes_on_the_results": {"notes": ["At Ru the calculation gives a contact hyperfine field of size 46.9 T.", "By Löwdin's projections, Ru's d orbitals hold 5.94 electrons, and dxy + dx²−y² − (dxz + dyz)/2 − dz² is 0.00, with z along the axis of Vzz. These counts move charge from anions to cations, so they compare only between sites with like neighbours, and to about 0.03 electron. A positive imbalance makes Vzz more positive, but uneven p orbitals, which aren't counted, often outweigh it.", "The remaining notes are on the crystal's structure and ground state.", "Without a U, the gap in r²SCAN of a compound with moments on an open d shell can be several times too narrow."]}, "run_times": {"this_property": ["r²SCAN single point with electric field gradients (18 atoms, 256 k-points, spin-polarised): 28 s on 16 vCPUs (Intel Xeon).", "r²SCAN single point (18 atoms, 256 k-points, spin-polarised): 26 s on 16 vCPUs (Intel Xeon).", "Together these used 14 vCPU-minutes."]}}